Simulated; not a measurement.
{"formula": "Li5AgS3", "space_group": "C2/c", "property": "relaxed structure and formation energy", "method": {"name": "r²SCAN", "program": "dft", "known_error": "On compounds other than oxides and halides in our tests, it missed measured formation enthalpies by 0.06 eV per atom and volumes by 1.6% on average. Its competing phases and elements may have used any of our builds. Put on one zero, their energies agreed within 0.13 meV per atom in nine of ten, but about one magnetic run in fifty ended in another state."}, "notes": ["A learned potential took the relaxation's first steps, and DFT finished it. No distortion of lower symmetry was looked for, except any that an order of spins or orbitals brings, so the crystal may be unstable against one.", "The hull is built from a list of measured and predicted phases of these elements, in the same method. Most of those were relaxed by a learned potential and then loosely by DFT, which in a few left the potential's cell as it was.", "In our tests the cohesive energies of 22 transition metals missed by 0.4 eV per atom on average, and a compound carries its elements' errors in proportion.", "A label such as Li1 counts that element's sites, in the structure's order.", "The formation energy is relative to bcc Li, fcc Ag and orthorhombic S₈.", "Our list of phases has no other structure of this formula, so none was compared.", "r²SCAN puts Cu's and Ag's filled d levels too high, so such a compound's gap is typically 0.6 to 1.1 eV too narrow, and can close."], "values": {"formation_energy_eV_per_atom": -1.265, "energy_above_hull_meV_per_atom": 17, "cohesive_energy_eV_per_atom": 3.44, "band_gap_eV": 2.78, "gap_is_direct": true, "least_direct_gap_eV": 2.78, "density_g_per_cm3": 2.72, "volume_Å3_per_atom": 16.22, "magnetic_order": "none", "dimensions_of_bonding": 3, "is_polar": false, "nearest_neighbours_Å": {"Li–S": 2.44, "Ag–S": 2.55}, "neighbours": {"Li1": "4 S (2 at 2.46 and 2 at 2.58 Å), 2 Ag at 2.82 and 2.97 Å and 4 Li (2 at 2.90 and 2 at 2.91 Å) [LiS₄ tetrahedron]", "Li2": "4 S at 2.44 to 2.52 Å and 1 Ag at 2.86 Å [LiS₄ tetrahedron, angles 105 to 113°]", "Li3": "4 S at 2.48 to 2.56 Å, 5 Li at 2.87 to 2.92 Å and 1 Ag at 2.88 Å [LiS₄ tetrahedron]", "Ag": "4 S (2 at 2.55 and 2 at 2.59 Å) and 6 Li at 2.82 to 2.97 Å [AgS₄ tetrahedron, angles 104 to 114°]", "S1": "6 Li (2 at 2.46, 2 at 2.50 and 2 at 2.52 Å) and 2 Ag at 2.59 Å [SLi₆Ag₂ cube]", "S2": "7 Li at 2.44 to 2.58 Å and 1 Ag at 2.55 Å [SLi₇Ag cube]"}, "lowest_mixture_of_other_formulas": [{"formula": "Li2S", "space_group": "Fm-3m", "share_of_atoms": 0.667, "formation_energy_eV_per_atom": -1.511, "structure_is_from": "the Materials Project"}, {"formula": "LiAgS", "space_group": "Fddd", "share_of_atoms": 0.333, "formation_energy_eV_per_atom": -0.824, "structure_is_by_analogy": true}], "energy_above_that_mixture_meV_per_atom": 17}, "structure": {"cell": {"a": 12.987, "b": 5.799, "c": 8.169, "beta": 108.37}, "sites": [["Li", "4e", 0, 0.2374, 0.25], ["Li", "8f", 0.1644, 0.257, 0.5855], ["Li", "8f", 0.1663, 0.2453, 0.0801], ["Ag", "4e", 0, 0.7244, 0.25], ["S", "4a", 0, 0, 0], ["S", "8f", 0.1737, 0.4849, 0.3365]], "relaxed_in": "r²SCAN", "before_relaxation": {"source": "a calculated one from the Alexandria database", "space_group": "C2/c", "cell": {"a": 13.057, "b": 5.833, "c": 8.21, "beta": 108.39}, "sites": [["Li", "4e", 0, 0.2374, 0.25], ["Li", "8f", 0.164, 0.2573, 0.5861], ["Li", "8f", 0.166, 0.2458, 0.0795], ["Ag", "4e", 0, 0.7234, 0.25], ["S", "4a", 0, 0, 0], ["S", "8f", 0.174, 0.4844, 0.3369]]}}, "notes_on_the_results": {"notes": ["Through its 4 S, Li1 shares edges with 4 Li and 2 Ag, and corners with 14 Li (Li–S–Li 107 to 180°) and 2 Ag. Through their 4 S, Li2 and Li3 each share edges with 5 Li and 1 Ag, and corners with 13 Li (Li–S–Li 105 to 180°) and 3 Ag. Through its 4 S, Ag shares edges with 6 Li, and corners with 14 Li and 2 Ag (Ag–S–Ag 180°).", "The relaxed crystal is itself among the listed phases, one from Alexandria.", "No moments survive from a start with parallel spins.", "The band gap is direct, at Γ."]}, "run_times": {"relaxation_and_ground_state": ["The learned potential PET-MAD, first guess at the structure, which DFT may not use (18 atoms): 16 s on 4 vCPUs (AMD EPYC).", "r²SCAN single point (18 atoms, 36 k-points, spin-polarised): 12 s on 4 vCPUs (Intel Xeon).", "r²SCAN single point (18 atoms, 135 k-points): 8 s on 16 vCPUs (Intel Xeon).", "r²SCAN relaxation (18 atoms, 36 k-points, 5 steps): 13 s on 16 vCPUs (Intel Xeon).", "r²SCAN single point with band energies (18 atoms, 36 k-points, bands at 86 k-points): 12 s on 16 vCPUs (Intel Xeon).", "r²SCAN single point with band energies (18 atoms, 36 k-points, bands at 15 k-points): 7 s on 4 vCPUs (Intel Xeon).", "Together these used 11 vCPU-minutes."]}}